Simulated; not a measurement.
{"formula": "Ti5Te4", "space_group": "I4/m", "property": "plasma frequency and Fermi velocity", "method": {"name": "r²SCAN", "program": "The DFT code and BoltzTraP2 26.3.1", "known_error": "In our tests on 28 metals, its plasma frequencies missed the measured ones by 13% in the median and were mostly too high, most of all in the magnets Fe and FeSn, at 1.7 and 2.6 times the measured."}, "notes": ["BoltzTraP2 interpolated the bands from 1948 irreducible k-points. The sums over the Fermi surface are at 300 K, without spin–orbit coupling, averaged over magnetic domains. The plasma frequency is Drude's, unscreened. All electrons are taken to have one mean free path λ, which isn't calculated. Correlations that make electrons heavier are left out.", "These are the figures of the magnetic order that is given, and can change much with that order."], "caution": "Some of these results are doubtful; see the notes after them.", "structure": {"cell": {"a": 10.304, "c": 3.928}, "sites": [["Ti", "2a", 0, 0, 0], ["Ti", "8h", 0.3184, 0.3927, 0], ["Te", "8h", 0.0684, 0.2723, 0]], "relaxed_in": "r²SCAN", "starting_structure": "a measured one from the Crystallography Open Database"}, "values": {"plasma_frequency_eV": 1.03, "rms_fermi_velocity_1e5_m_per_s": 1.4, "resistivity_times_mean_free_path_1e-16_ohm_m2": 69.8, "lowest_plasma_frequency_eV": 0.99, "highest_plasma_frequency_eV": 1.05, "resistivity_times_mean_free_path_along_best_axis_1e-16_ohm_m2": 66.4, "resistivity_times_mean_free_path_along_worst_axis_1e-16_ohm_m2": 77.9}, "ground_state": {"method": "r²SCAN", "program": "dft", "energy_above_hull_meV_per_atom": 0, "magnetic_order": "antiferromagnetic"}, "notes_on_the_results": {"notes": ["The plasma frequency is 1.05 eV in the ab plane and 0.99 along c, with a root mean square of 1.03.", "The resistivity times λ is 66.4 × 10⁻¹⁶ Ω m² in the ab plane and 77.9 along c, with a harmonic mean of 69.8.", "These figures aren't quite converged: between the two densest k-meshes that were used, the lowest, the middle and the highest plasma frequency differ by 0.03, 0.02 and 0.06 eV, and their root mean square by 4%.", "A check of the slopes at some points suggests that the interpolation makes the plasma frequency about 5% too low.", "The remaining notes are on the crystal's structure and ground state.", "Its volume ends 7% larger than in the measured structure from which it began, which is beyond the usual error.", "Only some starts reach its moments, and DFT often gives such a metal moments that the real one lacks, so this one's may not be real.", "In its magnetic order, a distortion strains the crystal by up to 1.6% and shifts atoms by up to 0.07 Å, which is averaged out in the structure that is given."]}, "run_times": {"this_property": ["r²SCAN single point with band energies, 11 runs (18 atoms, 324 k-points, spin-polarised): from 3.2 min (bands at 244 k-points) to 7.9 min (bands at 487 k-points) on 16 vCPUs, summing to 60 min.", "BoltzTraP2, band interpolation and Boltzmann transport, 4 runs (18 atoms): from 4 s (16 bands, 101 irreducible k-points) to 21 s (18 bands, 1,948 irreducible k-points) on 4 vCPUs (AMD EPYC), summing to 36 s.", "Together these used 16 vCPU-hours."]}}